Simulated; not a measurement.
{"defect": "a vacancy of O", "passivant": "Cl", "place": "0.5 Å into the amorphous Al₂O₃ from interface 1, ZnO(11-20) under amorphous Al₂O₃", "stack": "amorphous Al₂O₃ on ZnO(11-20)", "series": ["the passivants of one O vacancy (at O188, a vacancy of O) in a stack of amorphous Al₂O₃ on ZnO(11-20), by the passivant"], "model": "The clean cell has 253 atoms and is 11.2 × 10.4 Å in the plane. It repeats 13 Å of ZnO and 12 Å of amorphous Al₂O₃, with no vacuum. The periodic stack has 13 Å of ZnO(11-20), at its own lattice, and 12 Å of amorphous Al₂O₃, with two abrupt interfaces and no hydrogen. The glass was melted and quenched between the crystal's faces, with springs to keep the crystal whole, on the learned potential NEP89, and then annealed on the learned potential PET-MAD, while a restraint kept the layers from polarising along the normal. This one was chosen from 8 that r²SCAN relaxed, by their energies, gaps, built-in fields and odd coordinations. r²SCAN aged it by keeping whichever of 210 local disturbances lowered it without ordering the glass further, and relaxed its atoms and its period. One that lowered it by 0.3 eV, at rough settings, wasn't kept. It is one model of many possible local structures. The disorder of so small a cell leaves a built-in field of about 0.7 V/nm in the film, in HSE06, which shifts its levels with depth.", "method": "Plane-wave PAW DFT in our DFT code, with waves that fade out about a cutoff of 510 eV and end at 561, the one k-point (¼, ¼, ¼) and 0.01 eV of Gaussian smearing. The meta-GGA r²SCAN and the screened hybrid HSE06 each relaxed all the atoms, at a fixed lattice. The learned potential PET-MAD, which knows no charge, relaxed 56 starts of the bare defect and 46 with the passivant, and proposed their forms. Rough neutral single points, and then the relaxed states' orbitals, suggested which charges could be stable with the Fermi level between about 0.0 and 4.1 eV on HSE06's scale below. No charge past ±4 was tried, nor past ±2 in a cell that differs from the clean one only by an O atom or an added H. r²SCAN relaxed the likeliest forms, and any that were built by rule, with the charge +2, +1 or 0 when bare and +1 or 0 with the passivant. In each charge that the bare defect or the passivated one held, it also relaxed any new form among the lowest two that another learned potential found from those forms and 32 or more distortions. For the bare and the passivated defect that search had two rounds, whose starts and forms are counted together, repeats included. The second had more and other distortions, and handed up to twice as many forms to r²SCAN. HSE06 relaxed the lowest of them, and further starts. Each charge's lowest state was then solved again with a free spin and a search for lower electronic states. A charge counts only if it stays at the defect, and its periodic images are removed by this study's own solution of Komsa and Pasquarello's model for layered dielectrics. The single points are only of the charges that HSE06 holds. So small a cell can't show a shallow level. A layer's band edges are calculated apart, in the same functional on a k-mesh, and lined up by the potential at its inner atoms. They are the bulk material's, and lack a thin layer's confinement, though a monolayer's are those of the lone sheet. A crystal's have r²SCAN's shift from spin–orbit coupling, which nothing else has, and a glass's lie in the tails of its bands. No energy has vibrations or temperature.", "known_errors": "Against 10 measured activation energies of H₂'s reaction with dangling bonds and of the H's loss, with zero-point terms, HSE06 was 0.35 eV off on average (16% of their size). That missed our marks, but beat predicting no change between like cases. The others' mean misses were: HISS 0.36 eV (17%), r²SCAN 0.39 eV (18%). At the Si and Ge of a channel, its barriers counted from H₂ in the gas were on average 0.33 eV too low (21%), and its energies to free an H atom 0.48 eV too high (18%). Some of the measured barriers count from H₂ dissolved in the oxide, which could move that first error by 0.1 eV (6%) either way. Those are all in Si, SiGe, SiC or SiO₂, and no other material's, passivant's or step's energy was checked. r²SCAN's anharmonic X–H stretches were on average 2.6% from 12 measured ones, some of them on free surfaces. That failed our check, as it did no better between like cases than predicting no change. Against 10 measured levels of dangling bonds at Si and SiC under SiO₂, HSE06 was 0.58 eV off on average (28% of the gap). That failed our check, as it did no better between like cases than predicting no change. On Si its +1/0 levels were on average 0.31 eV too low (28%), and its 0/−1 levels 0.13 eV too high (12%). On SiC those of a C adatom over a second-layer C, which may not be the measured centre, were 2.01 eV too high (62%). Against 46 measured levels of main-group defects in bulk crystals, placed in the middle of such stacks' channels, HSE06 gave a value for 43, and was 0.13 eV off on average (7% of the gap). That missed our marks, but beat predicting no change between like cases. Against 24 measured levels of transition metals placed likewise, HSE06 was 0.18 eV off on average (13% of the gap). That passed our check. Against 9 measured levels in insulators, which are less surely assigned, HSE06 gave a value for 7, and was 0.54 eV off on average (8% of the insulator's calculated gap), mostly too low. That missed our marks, but beat predicting no change between like cases. Against 36 measured valence offsets at insulators, HSE06 was 0.73 eV off on average (36% of their size), mostly too low. That missed our marks, but beat predicting no change between like cases. HSE06's isotropic hyperfine couplings were a median of 22% from 9 measured ones. That missed our marks, but beat predicting no change between like cases. This stack's HSE06 barrier for holes from ZnO into amorphous Al₂O₃, as a mean over its interfaces, is 0.93 eV (85%) under the median of 2 laboratories' measurements. A 4×4 k-mesh moved r²SCAN's formation energies of seven defects by up to 0.03 eV (about 1%) in a stack on Si that is 12 Å wide, and a Si vacancy's by 0.18 eV (about 5%) in one of 11 Å. The search for forms had one round unless the method says two, and it can miss a lower one, above all in a glass. After one round, a harder search put some charge over 0.1 eV lower in r²SCAN in 18 of 70 random defects, by 0.55 eV on average (19% of those formation energies) and up to 1.3. After two, a third round did so in 8 of 50 others, by 0.47 eV on average (23% of those formation energies) and up to 1.0. A state with fewer than two unpaired electrons had our DFT code's light search for lower electronic states, and its standard one lowered none of 180 such states. In 139 defects, VASP's r²SCAN levels on the same structures differed by 0.02 eV on average (0.8% of the first layer's HSE06 gap). In 73 cases drawn at random, a wider search from another seed found a passivated form over 0.1 eV lower in r²SCAN for 21, by up to 3.44 eV (74% of its binding energy). In 69 cases, VASP's r²SCAN binding energy on the same structures differed by 0.03 eV on average (0.5%).", "notes": ["In HSE06 the valence band of amorphous Al₂O₃ reaches into the gap of ZnO, to 0.24 eV, so a level or a Fermi level under that lies in that band.", "Bare: No vacancy was annealed. An ionic glass can close up around an ionised one, so charge +2 may reach lower forms, which would raise its levels. In two bulk cells of amorphous IGZO, anneals gained 0.5 to 0.9 eV, though much of that may have been the glass's own ageing.", "Bare: The defect may have further levels in its own layer's wider gap, since a charge whose orbital lies in the bands of ZnO can't be kept on it here.", "Bare: At a level outside the gap of ZnO, one of the two charges would in time give its carrier to those bands. It stays at the defect here, since this thin cell's gap is wider or its own atoms hold it.", "With the passivant: Other charges were tried only in r²SCAN, which gave none that HSE06 took up. This cell can't show a shallow level.", "With the passivant: The defect may have further levels in its own layer's wider gap, since a charge whose orbital lies in the bands of ZnO can't be kept on it here."], "conventions": "Edges, levels and orbitals count from each functional's own valence edge of ZnO, where that layer comes nearest to the bare defect. A built-in field makes that edge vary with depth, which moves any energy that changes the charge. A binding energy is what it takes to remove the passivant, and a reaction energy is negative where passivation gives energy off. An energy at an edge or at mid-gap has the Fermi level there in ZnO, and each defect in its lowest held charge. Atoms keep their numbers in the clean stack, added ones follow those, and z runs across the layers. Each near atom is at its periodic image nearest the defect, so a bond may cross the cell's edge. An IAO charge is an atom's charge in our DFT code's intrinsic atomic orbitals.", "band_edges_eV": {"HSE06": {"ZnO": {"valence": 0.0, "conduction": 2.52}, "amorphous Al₂O₃": {"valence": 0.24, "conduction": 5.68}}, "HISS": {"ZnO": {"valence": 0.0, "conduction": 3.44}, "amorphous Al₂O₃": {"valence": 0.16, "conduction": 6.67}}, "TASK": {"ZnO": {"valence": 0.0, "conduction": 2.21}, "amorphous Al₂O₃": {"valence": 0.04, "conduction": 6.15}}, "r²SCAN": {"ZnO": {"valence": 0.0, "conduction": 1.24}, "amorphous Al₂O₃": {"valence": 0.13, "conduction": 4.5}}, "G₀W₀ from HSE06, in the bulk crystal, on HSE06's scale, with no like correction to the defect's levels": {"known_error": "G₀W₀'s edges aren't shown to be better than the hybrids'. It has no vertex terms or vibrations, its gap of Si is 1.41 eV, or 26% over the 1.12 measured at room temperature, and a start from r²SCAN made seven crystals' gaps 6 to 15% narrower.", "ZnO": {"valence": -1.18, "conduction": 2.63}}}, "binding_energy_eV": {"against a free Cl atom": {"at the valence edge": {"HSE06": -0.53, "HISS": -1.06, "r²SCAN": 0.77}, "at mid-gap": {"HSE06": 0.73, "HISS": 0.66, "r²SCAN": 1.39}, "at the conduction edge": {"HSE06": 1.99, "HISS": 2.38, "r²SCAN": 2.01}}}, "reaction_energy_at_mid-gap_eV": {"exchanging atoms with Cl₂ molecules": {"HSE06": 0.58, "HISS": 0.55, "r²SCAN": -0.1}, "from HCl, giving off 1/2 H₂": {"HSE06": 1.56, "HISS": 1.57, "r²SCAN": 0.87}}, "effect on the gap of ZnO": {"bare, it has the charge +2 across the gap, as a fixed charge or an ionised donor; with the passivant, it has the charge +1 across the gap, as a fixed charge or an ionised donor": ["HSE06", "HISS", "r²SCAN"]}, "lowest_held_charges_as_the_Fermi_level_rises_through_that_gap": {"bare": {"HSE06": ["+2"], "HISS": ["+2"], "TASK": ["+2"], "r²SCAN": ["+2"]}, "passivated": {"HSE06": ["+1"], "HISS": ["+1"], "r²SCAN": ["+1"]}}, "charge_transition_levels_eV": {"bare": {"+2/0": {"HSE06": 3.46, "HISS": 4.14, "TASK": 2.78, "r²SCAN": 2.49}}, "passivated": "No deep level was found."}, "agreement_of_the_functionals": {"spread_of_the_binding_energy_at_mid-gap": "0.73 eV, or 100% of HSE06's binding energy", "all_give_the_reaction_with_the_elements_one_sign": false, "all_give_one_effect_on_the_gap": true}, "bare_at_mid-gap_in_HSE06": [{"charge": "+2", "net_spin_moment_mu_B": 0, "atoms": [{"atom": "Al133", "bonds_angstrom": {"O194": 1.763, "O214": 1.769, "O203": 1.8, "O222": 1.828}, "bond_angles_degrees": [93.2, 97.0, 100.1, 118.3, 122.0, 125.5], "iao_charge": 1.28, "iao_charge_in_the_clean_stack": 1.25}, {"atom": "Al135", "bonds_angstrom": {"O195": 1.776, "O227": 1.815, "O184": 1.823, "O114": 1.836}, "bond_angles_degrees": [87.6, 92.9, 93.5, 102.6, 148.2, 148.4], "iao_charge": 1.27, "iao_charge_in_the_clean_stack": 1.22}, {"atom": "Zn58", "bonds_angstrom": {"O105": 1.921, "O196": 1.977, "O229": 1.986, "O222": 2.047}, "bond_angles_degrees": [91.4, 108.2, 112.1, 112.2, 115.2, 115.4], "iao_charge": 1.49, "iao_charge_in_the_clean_stack": 1.49}, {"atom": "Al140", "bonds_angstrom": {"O243": 1.747, "O234": 1.754, "O220": 1.765, "O123": 1.765}, "bond_angles_degrees": [88.2, 97.0, 106.2, 114.5, 115.7, 124.7], "iao_charge": 1.35, "iao_charge_in_the_clean_stack": 1.33}, {"atom": "O215", "bonds_angstrom": {"Al167": 1.82, "Al178": 1.827, "Al148": 1.842}, "bond_angles_degrees": [90.1, 92.6, 136.0], "iao_charge": -0.9, "iao_charge_in_the_clean_stack": -0.91}, {"atom": "Al152", "bonds_angstrom": {"O194": 1.784, "O113": 1.804, "O196": 1.889, "O120": 1.901, "O246": 2.005}, "iao_charge": 1.21, "iao_charge_in_the_clean_stack": 1.2}, {"atom": "O222", "bonds_angstrom": {"Al136": 1.785, "Al133": 1.828, "Zn58": 2.047}, "bond_angles_degrees": [106.6, 112.8, 138.7], "iao_charge": -0.99, "iao_charge_in_the_clean_stack": -0.9}, {"atom": "Al178", "bonds_angstrom": {"O198": 1.74, "O209": 1.749, "O214": 1.793, "O215": 1.827}, "bond_angles_degrees": [88.2, 90.2, 108.0, 117.1, 121.8, 129.4], "iao_charge": 1.37, "iao_charge_in_the_clean_stack": 1.35}], "distances_across_the_defect_angstrom": {"Al133–Zn58": 3.23, "Al135–Zn58": 3.91, "Al133–Al135": 4.01}, "new_bonds_angstrom": {"Zn58–O222": 2.05, "Al133–O222": 1.83, "Al178–O215": 1.83}, "broken_bonds_angstrom": {"Al140–O215": 2.64, "Al152–O222": 2.5, "Al178–O222": 3.12}, "largest_move_of_a_host_atom_angstrom": {"within 5 Å": 1.22, "beyond": 0.41}, "included_correction_for_periodic_images_eV": 0.35}], "passivated_in_HSE06": [{"charge": "+1", "net_spin_moment_mu_B": 0, "atoms": [{"atom": "Cl254", "bonds_angstrom": {"Al135": 2.237, "Zn58": 2.316}, "bond_angles_degrees": [112.8], "iao_charge": -0.34}], "new_bonds_angstrom": {"Zn58–Cl254": 2.32, "Al133–O206": 1.92, "Al135–Cl254": 2.24}, "largest_move_of_a_host_atom_angstrom": {"within 5 Å": 1.23, "beyond": 0.13}, "included_correction_for_periodic_images_eV": 0.11, "near_atoms_angstrom": {"Cl254": [0.0, 0.0, 0.0], "Al135": [0.73, -2.02, 0.64], "Zn58": [1.56, 1.17, -1.25], "O222": [0.89, 1.74, 1.78], "O114": [-0.99, -2.53, 0.09], "O203": [-2.56, 0.64, -0.69], "Zn62": [-2.2, -1.41, -0.94], "Al133": [-2.16, 1.66, 0.75], "O105": [0.53, 0.51, -2.75], "O184": [2.33, -1.09, 1.3], "O227": [1.51, -2.3, -1.0], "Al136": [2.07, 0.46, 2.1], "O214": [-1.71, 0.87, 2.3], "Zn54": [0.52, -1.51, -2.59], "O194": [-1.06, 2.85, 0.1], "Zn52": [-1.34, 1.14, -2.64], "Al178": [-0.15, 1.18, 3.15]}}], "higher_forms_with_the_passivant": {"charge +1": {"r²SCAN": [{"eV_higher": 0.81, "net_spin_moment_mu_B": 0, "new_bonds_angstrom": {"Zn58–Cl254": 2.55, "Al133–O206": 1.89, "Al135–O243": 1.77, "Al135–Cl254": 2.19, "Al148–O221": 2.03, "Al170–O185": 2.02, "Al176–O224": 2.23}, "broken_bonds_angstrom": {"Al135–O184": 3.86, "Al135–O227": 3.83, "Al145–O243": 2.41, "Al159–O185": 2.6}}]}}, "charges_tried_and_not_held_with_the_passivant": {"r²SCAN": {"0": "an electron lay in the stack's own empty states, wholly or in part"}}, "run_times": ["r²SCAN relaxation in our DFT code, 17 runs (252 to 253 atoms): 73 to 587 s each on 16 vCPUs (AMD EPYC, Intel Xeon, Intel Xeon 6975P-C).", "search of the defect's forms with the learned potential PET-MAD, 4 runs (252 to 253 atoms): 255 to 340 s each on 16 vCPUs (AMD EPYC).", "r²SCAN single point with a search for lower states in our DFT code, 3 runs (252 to 253 atoms): 106 to 296 s each on 16 vCPUs (AMD EPYC, Intel Xeon, Intel Xeon Platinum 8488C).", "r²SCAN rough single points on the proposed forms in our DFT code, 10 runs (252 to 253 atoms): 29 to 152 s each on 16 vCPUs (AMD EPYC, AMD EPYC 9755, Intel Xeon, Intel Xeon 6975P-C).", "relaxations with a learned potential, and not DFT, 6 runs (252 to 253 atoms): 5 to 17 s each on one shared H100.", "HSE06 relaxation in our DFT code, 5 runs (252 to 253 atoms): 286 to 1,647 s each on 16 vCPUs (AMD EPYC, Intel Xeon, Intel Xeon 6975P-C).", "HSE06 single point with a search for lower states in our DFT code (253 atoms): 45 s on one H200.", "HSE06 single point with a search for lower states in our DFT code, 3 runs (252 to 253 atoms): 34 to 35 s each on one H100.", "HISS single point with a search for lower states in our DFT code, 2 runs (252 atoms): 619 to 833 s each on 32 vCPUs (AMD EPYC).", "HISS single point with a search for lower states in our DFT code (253 atoms): 56 s on one H200.", "TASK single point with a search for lower states in our DFT code, 3 runs (252 to 253 atoms): 144 to 392 s each on 16 vCPUs (AMD EPYC, Intel Xeon).", "r²SCAN relaxation in our DFT code, 8 runs (253 atoms): 11 to 17 s each on one H100.", "r²SCAN single point with a search for lower states in our DFT code (253 atoms): 12 s on one H100.", "HSE06 relaxation in our DFT code (253 atoms): 17 s on one H100.", "HISS single point with a search for lower states in our DFT code (253 atoms): 47 s on one H100."]}